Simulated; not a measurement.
{"material": "amorphous C₈₂Si₁₈ at 2.213 g/cm³", "family": "covalent amorphous films", "design": {"base": "C", "second": "Si", "second_percent": 18, "third": null, "third_percent": 0, "fourth": null, "fourth_percent": 0, "packing": 74}, "nominal_atomic_percent": {"C": 82.0, "Si": 18.0}, "method": "Learned potentials (NEPs) cooled 6 melts of about 100 atoms (starting temperature 4200 to 4900 K) at 150 to 170 K/ps, at the design's density. Of several coolings of each, the amorphous one of lowest energy was annealed by the learned potential PET-MAD. The amorphous ones were 4 from NEP89. r²SCAN+rVV10 then relaxed each glass's atoms at 0 K. Springs hindered gas molecules from forming while it was hot, and where there is Si they also hinder any O from bonding to C or H. The density is an input. So fast a quench leaves far more dangling bonds than a real film has, and the composition may really crystallise or unmix. VASP then calculated the cells in r²SCAN+rVV10 at one k-point, without spin. A cell counts as relaxed if no force is over 0.15 eV/Å. A learned potential proposes how the ions follow a strain or a field, and directions in which it slides are pinned. That can leave one cell's modulus a fifth too high. The moduli are Voigt's averages, an upper bound. Neighbours are counted within 0.4 Å of the sum of their covalent radii but not across four-membered rings, and their means are over the atoms other than hydrogen. The mean bond length averages each kind of bond's median, and leaves out bonds to hydrogen. The formation energy is from the elements' crystals and molecules, whose runs had their own cutoff and k-meshes, with no correction. The electrons' responses are plain r²SCAN's. The spectrum is of independent electrons on a finer mesh, with the empty bands raised by HSE06's shift. The index is at 633 nm, from ε∞ in a finite field, with that spectrum's dispersion. A defect's absorption can pull a cell's index below √ε∞.", "check_against_measurements": {"summary": "Against measurements on deposited films, at their measured densities, this method's mean error, and its root-mean-square error in a change, were: Young's modulus 15% high and 31% (9 cases, and 4 with no value); index 31% high and 76% (10 cases, and 7 with no value); dielectric constant κ 4% low and 23% (13 cases, and 1 with no value). Over amorphous materials of all sorts, they were 1% high and 2% for 50 bond lengths, and 1% high and 13% for 53 coordination numbers. The index did no better than predicting no change. No formation energy or thermal conductivity was compared.", "properties": {"Young's modulus": {"bar": "missed, with an error in a change of 31%, against a bar of 22% and 143% for predicting no change", "least_change_taken_as_resolved": "37%"}, "dielectric constant κ": {"bar": "missed, with an error in a change of 23%, against a bar of 15% and 40% for predicting no change", "least_change_taken_as_resolved": "27%"}, "mean bond length": {"bar": "missed, with an error in a change of 2.7% among films, against a bar of 2% and 22% for predicting no change", "least_change_taken_as_resolved": "4%"}, "mean coordination number": {"bar": "missed, with an error in a change of 13% (15% among films), against a bar of 10% and 69% for predicting no change", "least_change_taken_as_resolved": "17%"}}, "failed": {"refractive index": "an error in a change of 76%, against a bar of 3.5% and 18% for predicting no change"}}, "density_g_per_cm3": {"mean": 2.213, "standard_error": 0.0, "cells": 4}, "youngs_modulus_gpa": {"mean": 206.444, "standard_error": 8.249, "cells": 4}, "mean_coordination": {"mean": 3.27, "standard_error": 0.033, "cells": 4}, "mean_bond_length_angstrom": {"mean": 1.633, "standard_error": 0.003, "cells": 4}, "formation_energy_ev_per_atom": {"mean": 0.569, "standard_error": 0.017, "cells": 4}, "pressure_gpa": {"mean": -1.961, "standard_error": 0.263, "cells": 4}, "reuss_lower_bound_on_youngs_modulus_gpa": 151.868, "neighbours": {"C": {"C": {"number": 2.567, "median_distance_angstrom": 1.439}, "Si": {"number": 0.573, "median_distance_angstrom": 1.891}}, "Si": {"C": {"number": 2.611, "median_distance_angstrom": 1.891}, "Si": {"number": 1.25, "median_distance_angstrom": 2.369}}}, "notes_on_the_results": {"remarks": ["2 of the 6 melts ended with crystallites or stacked layers, and are left out.", "Cell 1 gave no response to a field. Its gap in r²SCAN is under 0.25 eV, which is too narrow for a finite field.", "Cell 3 gave no response to a field. Its gap in r²SCAN is under 0.25 eV, which is too narrow for a finite field.", "Cell 4 gave no response to a field. Its gap in r²SCAN is under 0.25 eV, which is too narrow for a finite field.", "HSE06's highest filled and lowest empty levels at Γ, which may be a defect's, lie 0.21, 0.67, 0.51 eV apart in the cells. It puts the six levels on each side of the gap 0.41 eV further apart, on average, than r²SCAN does."]}, "run_times": ["melt and quenches on learned NEPs in LAMMPS, and an anneal on PET-MAD-S 1.6, 6 runs (100 atoms): 2,780 to 2,865 s each on 4 vCPUs (Intel Xeon).", "r²SCAN+rVV10 relaxation in VASP, 4 runs (100 atoms): 242 to 678 s each on 16 vCPUs (AMD EPYC, Intel Xeon).", "a step, with no result, 3 runs: 69 to 76 s each on 16 vCPUs (AMD EPYC).", "r²SCAN+rVV10 elastic constants in VASP, 4 runs (100 atoms): 537 to 862 s each on 16 vCPUs (AMD EPYC, Intel Xeon).", "HSE06 levels in VASP, 3 runs (100 atoms): 72 to 108 s each on 16 vCPUs (AMD EPYC, Intel Xeon).", "r²SCAN optical spectrum in VASP, 3 runs (100 atoms): 278 to 399 s each on 16 vCPUs (AMD EPYC, Intel Xeon)."]}